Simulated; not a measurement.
{"formula": "Pd7P2Te", "space_group": "I4/mmm", "property": "optical response and colour of a metal", "method": {"name": "r²SCAN", "program": "dft", "known_error": "In our tests on 21 metals, its reflectance near 633 nm missed the measured one by 4 percentage points in the median, but by 19 to 28 in copper, TiN and AuAl₂, and in an earlier test by 38 in VN."}, "notes": ["The spectrum is that of independent particles, without local fields or spin–orbit coupling. The free electrons' damping isn't calculated, but taken as 0.1 eV. The transitions between bands are smeared by 0.1 eV, and their lifetimes, which would smooth peaks and dips, are left out.", "A reflectance is a flat surface's at normal incidence, and the colour is that of its mirror reflection in daylight. They and ε are means over polarisations. The film is free-standing and has that mean ε, and the sunlight is AM1.5G. The sphere is far smaller than the wavelength, and a value for a range is a mean over photon energy.", "The lowest plasmon is taken as the first energy at which ε₁ rises through zero with an ε₂ under 2, or under 5 if that zero is sharp. The strongest peak of energy loss can lie far higher. Over 8 eV ε₁ often grazes zero, so the plasmon can be many eV wide, and another zero could have counted. Its energy hasn't been tested against measurement."], "structure": {"cell": {"a": 4.009, "c": 19.82}, "sites": [["Pd", "2a", 0, 0, 0], ["Pd", "4d", 0, 0.5, 0.25], ["Pd", "8g", 0, 0.5, 0.1101], ["P", "4e", 0, 0, 0.1747], ["Te", "2b", 0, 0, 0.5]], "relaxed_in": "r²SCAN", "starting_structure": "a calculated one from the Alexandria database"}, "values": {"unscreened_plasma_energy_of_free_electrons_eV": 4.35, "least_unscreened_plasma_energy_over_polarisations_eV": 2.32, "polarisation_of_plasmon_and_onset": "across c", "lowest_plasmon_eV": 16.33, "interband_onset_eV": null, "reflectance_percent": {"450 nm": 45, "550 nm": 46, "633 nm": 50, "650 nm": 52}, "permittivity_at_633_nm": {"ε1": -2.3, "ε2": 12}, "interband_ε2": {"0.5 eV": 73, "0.75 eV": 52, "1 eV": 45, "1.25 eV": 23, "1.5 eV": 15, "2 eV": 12, "3 eV": 12, "5 eV": 7.0}, "plasmonic_quality_−ε1/ε2_at_633_nm": 0.19, "colour_CIELAB": {"L*": 74, "a*": 2, "b*": 1, "C*": 2}, "sunlight_absorbed_by_an_opaque_piece_percent": 41, "daylight_through_a_10_nm_film_percent": 33, "width_of_hyperbolic_range_eV": 0.0, "absorption_of_a_small_sphere_in_water_um2_per_um3": {"400 to 700 nm": 19, "700 to 1350 nm": 6.3}, "mean_interband_ε2_from_800_to_2500_nm": 40}, "ground_state": {"method": "r²SCAN", "program": "dft", "energy_above_hull_meV_per_atom": 67, "magnetic_order": "none"}, "notes_on_the_results": {"notes": ["The free electrons' plasma energy is 4.35 eV (5.1 across c and 2.3 along c). The plasmon is given for light polarised across c, where the crystal conducts best. That polarisation's ε₁ first rises through zero at 2.19 eV, but with an ε₂ of 12 that is too damped to count as a plasmon. The lowest zero that is sharp, or has little loss, is the plasmon at 16.33 eV.", "For light polarised across c, the ε₂ of the transitions between bands is already over 1 at 0.3 eV, the lowest energy that is looked at, so no onset is given. A clear window, in which it stays under 1 just above the plasmon, is looked for only where the plasmon lies under 5 eV.", "At 633 nm, depending on the polarisation, it reflects 51% across c and 49% along c, a contrast of 2 points.", "The absorption of a small sphere of it in water has no strong, clear peak between 0.5 and 5 eV, but rises to 63 μm² per μm³ by 5 eV. The sphere's plasmon needs ε₁ near −3.5 and a small ε₂.", "From 4.35 eV to 5.18 eV, ε₁ is negative for one polarisation and positive for another, and that is the widest of several such stretches. But to count as hyperbolic it has to be larger in size than ε₂ in both, and no such range is 0.05 eV wide. Within that stretch it comes nearest at 4.92 eV, where ε is −1.0 + 6.4i across c and 1.2 + 7.9i along c."]}, "run_times": {"this_property": ["r²SCAN single point with independent-particle optics (10 atoms, 512 k-points, 164 bands, k·p interpolation between the k-points): 2.5 min on 4 vCPUs (AMD EPYC)."]}}